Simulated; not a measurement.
{"formula": "Ru2MnGe", "space_group": "Fm-3m", "property": "relaxed structure and formation energy", "method": {"name": "r²SCAN", "program": "dft", "known_error": "On magnetic metals in our tests, it missed measured formation enthalpies by 0.08 eV per atom and volumes by 2% on average."}, "notes": ["A learned potential took the relaxation's first steps, and DFT finished it. No distortion of lower symmetry was looked for, except any that an order of spins or orbitals brings, so the crystal may be unstable against one.", "The hull is built from a list of measured and predicted phases of these elements, in the same method. Most of those were relaxed by a learned potential and then loosely by DFT, which in a few left the potential's cell as it was.", "In our tests the cohesive energies of 22 transition metals missed by 0.4 eV per atom on average, and a compound carries its elements' errors in proportion.", "The states at the Fermi level are averaged over about 0.1 eV.", "The formation energy is relative to hcp Ru, antiferromagnetic δ-Mn (lower in r²SCAN than its usual form) and diamond Ge.", "Our list of phases has no other structure of this formula, so none was compared.", "The relaxed crystal is itself among the listed phases, one from the Materials Project.", "r²SCAN can give a metal moments that are too large, or that the real one lacks, and can choose the wrong order."], "caution": "Some of these results are doubtful; see the notes after them.", "structure": {"cell": {"a": 5.971}, "sites": [["Ru", "8c", 0.25, 0.25, 0.25], ["Mn", "4a", 0, 0, 0], ["Ge", "4b", 0.5, 0.5, 0.5]], "relaxed_in": "r²SCAN", "before_relaxation": {"source": "a calculated one from the Materials Cloud three-dimensional crystals database, as copied in the data set Massive Atomic Diversity", "space_group": "Fm-3m", "cell": {"a": 5.924}, "sites": [["Ru", "8c", 0.25, 0.25, 0.25], ["Mn", "4a", 0, 0, 0], ["Ge", "4b", 0.5, 0.5, 0.5]]}}, "values": {"formation_energy_eV_per_atom": -0.352, "energy_above_hull_meV_per_atom": 0, "cohesive_energy_eV_per_atom": 5.28, "band_gap_eV": 0.0, "states_at_fermi_level_per_eV_per_atom": 0.52, "unenhanced_sommerfeld_coefficient_mJ_per_K2_per_mol_of_atoms": 1.24, "density_g_per_cm3": 10.29, "volume_Å3_per_atom": 13.31, "magnetic_order": "antiferromagnetic", "kind_of_order_is_decided_in_this_method": true, "net_moment_μB_per_formula_unit": 0.0, "dimensions_of_bonding": 3, "is_polar": false, "nearest_neighbours_Å": {"Ru–Ge": 2.59, "Ru–Mn": 2.59}, "neighbours": {"Ru": "4 Ge at 2.59 Å, 4 Mn at 2.59 Å and 6 Ru at 2.99 Å", "Mn": "8 Ru at 2.59 Å and 6 Ge at 2.99 Å", "Ge": "8 Ru at 2.59 Å and 6 Mn at 2.99 Å"}, "lowest_mixture_of_other_formulas": [{"formula": "MnRu", "space_group": "Pm-3m", "share_of_atoms": 0.5, "formation_energy_eV_per_atom": -0.122, "structure_is_by_analogy": true}, {"formula": "Ru2Ge3", "space_group": "Pbcn", "share_of_atoms": 0.417, "formation_energy_eV_per_atom": -0.326, "structure_is_from": "the Materials Project"}, {"formula": "Ru", "share_of_atoms": 0.083}], "energy_above_that_mixture_meV_per_atom": -156}, "notes_on_the_results": {"notes": ["In its magnetic order, a distortion shifts atoms by up to 0.01 Å, which is averaged out in the structure that is given."]}, "run_times": {"relaxation_and_ground_state": ["r²SCAN single point, 6 runs (spin-polarised): from 4 s (4 atoms, 1,024 k-points, light settings) to 57 s (8 atoms, 512 k-points, light settings) on 4 vCPUs, summing to 2.6 min.", "r²SCAN single point (16 atoms, 256 k-points, spin-polarised, light settings): 11 s on 16 vCPUs (Intel Xeon).", "r²SCAN relaxation (4 atoms, 9×9×9 k-mesh, spin-polarised, 4 steps): 10 s on 4 vCPUs (AMD EPYC).", "r²SCAN relaxation, 2 runs (spin-polarised): 15 s (8 atoms, 392 k-points, 5 steps) and 24 s (4 atoms, 16×16×16 k-mesh, 4 steps) on 16 vCPUs.", "r²SCAN single point with band energies (8 atoms, 864 k-points, bands at 213 k-points, spin-polarised): 19 s on 16 vCPUs (Intel Xeon).", "Together these used 29 vCPU-minutes."]}}